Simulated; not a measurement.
{"formula": "Cs3Sc2Cl9", "space_group": "R-3c", "property": "Bader charges", "method": {"name": "r²SCAN+rVV10, with Bader's analysis of the density", "program": "our DFT code", "known_error": "In our tests on over 100 crystals, our DFT code's and VASP's mean charges of an element differed by 0.01 e in the median, and by about 0.3 e at most, in perchlorates, where our DFT code's match a calculation with all the electrons."}, "notes": ["A Bader charge is not an oxidation state: in a salt it's usually smaller, and in an alloy it also counts how the atoms share the space.", "Our own script averages the atoms' charges, and gives any maximum of the density on a bond between two like atoms of a non-metal or metalloid to those atoms.", "The remaining notes are on the crystal's structure and ground state.", "The gap of a halide in r²SCAN+rVV10 is typically 25 to 35% too narrow, by our tests."], "structure": {"cell": {"a": 12.598, "c": 17.848}, "sites": [["Cs", "18e", 0.339, 0, 0.25], ["Sc", "12c", 0, 0, 0.1518], ["Cl", "18e", 0.847, 0, 0.25], ["Cl", "36f", 0.0035, 0.1694, 0.4118]], "relaxed_in": "r²SCAN+rVV10", "starting_structure": "a measured one from the Crystallography Open Database"}, "values": {"mean_charges_e": {"Cs": 0.88, "Sc": 2.0, "Cl": -0.74}, "mean_basin_volumes_Å3": {"Cs": 36.3, "Sc": 9.7, "Cl": 31.2}}, "ground_state": {"method": "r²SCAN+rVV10", "program": "our DFT code", "energy_above_hull_meV_per_atom": 0, "magnetic_order": "none"}, "run_times": {"this_property": ["Our DFT code, r²SCAN+rVV10 single point with Bader charges (28 atoms, 54 k-points): 17 s on 16 vCPUs (AMD EPYC)."]}}